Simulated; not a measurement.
{"formula": "C11H17ClPd", "space_group": "P-1", "property": "orbital make-up of the electronic states", "method": {"name": "r²SCAN+rVV10, with Löwdin's projections of the states", "program": "our DFT code", "known_error": "In our tests on 61 crystals, our DFT code and VASP agreed within 0.05 eV on a centre and 1 point on a share nine times in ten, but another choice of orbitals often changes a share by 10 to 60% of itself, and typically moves a centre by 0.1 eV, or by 0.3 for an early metal's d and 0.7 for a metal's p."}, "notes": ["Our DFT code projects the states on free atoms' orbitals, made orthogonal by Löwdin's method, and our own script averages over energy, so counts and shares are approximate.", "A shell's centre is the mean energy of the middle 80% of its filled states, over all its element's atoms, and its marks are the means around their 10% and 90% points. Its count includes its share of the bonds, so a formally empty shell has one too.", "Energies are from the valence-band top, and states are counted down to −12 eV, or −17 for C 2p and Cl 3p. A shell may have gaps between its marks, so its centre is a mean and needn't be a level. Weight in a distant band can pull a mark far out, and the centre too.", "The shares of the highest filled and the lowest empty state are means over any states that are degenerate with them. Those within 0.3 eV can differ, since a flatter band nearby can outweigh that state.", "The rest of the states lies in shells that aren't named, such as most elements' outer s, or in no orbital, as between the atoms. Most metals' empty p shells aren't projected on, so their neighbours' counts and shares take in part of that weight.", "The remaining notes are on the crystal's structure and ground state.", "In a crystal of molecules, the gap in r²SCAN+rVV10 was typically 35 to 45% narrower than by G₀W₀ in our tests."], "values": {"filled_shells": {"Pd 4d": {"electrons_per_atom": 8.8, "centre_eV": -1.53, "lower_mark_eV": -4.1, "upper_mark_eV": -0.3}, "C 2p": {"electrons_per_atom": 3.2, "centre_eV": null, "lower_mark_eV": null, "upper_mark_eV": -1.9}, "H 1s": {"electrons_per_atom": 0.7, "centre_eV": -5.03, "lower_mark_eV": -8.8, "upper_mark_eV": -2.2}, "Cl 3p": {"electrons_per_atom": 5.5, "centre_eV": -2.38, "lower_mark_eV": -4.2, "upper_mark_eV": -0.6}}, "shares_within_0.3_eV_of_the_valence_band_top_percent": {"Pd 4d": 47, "C 2p": 29, "Cl 3p": 11, "H 1s": 5, "the rest": 9}, "shares_within_0.3_eV_of_the_conduction_band_bottom_percent": {"C 2p": 41, "Pd 4d": 32, "Cl 3p": 10, "H 1s": 4, "the rest": 14}, "shares_of_the_highest_filled_state_percent": {"Pd 4d": 47, "C 2p": 30, "Cl 3p": 11, "H 1s": 5, "the rest": 8}, "shares_of_the_lowest_empty_state_percent": {"C 2p": 39, "Pd 4d": 34, "Cl 3p": 9, "H 1s": 5, "the rest": 13}}, "structure": {"cell": {"a": 6.565, "b": 7.286, "c": 10.968, "alpha": 81.36, "beta": 73.94, "gamma": 89.95}, "sites": [["Pd", "2i", 0.1625, 0.055, 0.1019], ["C", "2i", 0.0413, 0.6412, 0.7438], ["C", "2i", 0.1643, 0.2626, 0.2249], ["C", "2i", 0.2176, 0.7299, 0.3827], ["C", "2i", 0.224, 0.1576, 0.3381], ["C", "2i", 0.3144, 0.3094, 0.106], ["C", "2i", 0.3387, 0.7247, 0.242], ["C", "2i", 0.3808, 0.9308, 0.1848], ["C", "2i", 0.386, 0.8566, 0.4062], ["C", "2i", 0.4015, 0.0247, 0.2996], ["C", "2i", 0.4131, 0.2548, 0.6317], ["C", "2i", 0.4473, 0.3488, 0.7431], ["H", "2i", 0.0338, 0.541, 0.6796], ["H", "2i", 0.0741, 0.5657, 0.8291], ["H", "2i", 0.0622, 0.79, 0.3945], ["H", "2i", 0.0818, 0.0797, 0.4015], ["H", "2i", 0.1736, 0.7396, 0.6928], ["H", "2i", 0.1979, 0.5933, 0.4429], ["H", "2i", 0.2661, 0.6432, 0.1888], ["H", "2i", 0.2653, 0.2572, 0.3945], ["H", "2i", 0.2776, 0.4132, 0.0341], ["H", "2i", 0.2687, 0.1649, 0.6618], ["H", "2i", 0.3182, 0.3144, 0.8312], ["H", "2i", 0.3524, 0.8958, 0.5019], ["H", "2i", 0.4008, 0.3584, 0.551], ["H", "2i", 0.4608, 0.5003, 0.7173], ["H", "2i", 0.4441, 0.9008, 0.7252], ["H", "2i", 0.4812, 0.2824, 0.0931], ["H", "2i", 0.4757, 0.048, 0.8966], ["Cl", "2i", 0.0942, 0.7906, 0.0121]], "relaxed_in": "r²SCAN+rVV10", "starting_structure": "a measured one from the Crystallography Open Database"}, "ground_state": {"method": "r²SCAN+rVV10", "program": "our DFT code", "energy_above_hull_meV_per_atom": 97, "magnetic_order": "none"}, "notes_on_the_results": {"notes": ["Part of C 2p lies far down, among the s bands, which pull its lower mark down to −10.1 eV, and can pull its centre too, which comes out at −4.74 eV, so neither is given as a value."]}, "run_times": {"this_property": ["Our DFT code, r²SCAN+rVV10 single point with density of states (60 atoms, 48 k-points, 432-point k-mesh for the density of states): 66 s on 16 vCPUs (AMD EPYC)."]}}